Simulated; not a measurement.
{"formula": "MgZnSeS", "space_group": "R3m", "property": "point defect", "of": {"defect": "Li on Mg's site"}, "method": {"name": "HSE06 supercell at one k-point, with the atoms held where r²SCAN left them after a search in PBEsol, and corrected for its size", "program": "VASP 6.6.1, with our DFT code for the band gap and the permittivities, and pydefect 0.10.1 for the correction", "known_error": "Only two deep acceptors' levels were checked, which were 0.06 and 0.13 eV deeper than measured; it binds localised holes less deeply than our study in r²SCAN, by up to 2 eV in the widest gaps."}, "notes": ["Charges from +1 to −1 were calculated, in a supercell of 48 atoms whose images lie 10.6 Å apart. There, at one mean-value k-point, away from Γ, VASP relaxed ten defect structures with PBEsol, and then, with r²SCAN, the best at each charge that the defect held. A relaxation stops, often at its first step in the second functional, once it is predicted to gain under 4 meV more in the first or 8 meV in the second, and that gain is counted. One that runs out of steps may have up to 50 meV left. The size correction (after Kumagai and Oba) uses a static permittivity of 7.6 to 7.9 by axis.", "Only the nearest neighbours are listed, so longer bonds may be left out.", "The remaining notes are on the crystal's structure and ground state.", "The gap in r²SCAN is typically 20 to 30% too narrow, by our tests."], "caution": "Some of these results are doubtful; see the notes after them.", "values": {"host_band_gap_eV": 3.02, "stable_charges": [0, -1], "further_charges_may_be_stable": true, "transition_levels": [{"charges": "0/-1", "above_valence_band_eV": null, "below_conduction_band_eV": null}]}, "structure": {"cell": {"a": 4.011, "c": 19.619}, "sites": [["Mg", "3a", 0, 0, 0], ["Zn", "3a", 0, 0, 0.4923], ["Se", "3a", 0, 0, 0.8683], ["S", "3a", 0, 0, 0.3731]], "relaxed_in": "r²SCAN", "starting_structure": "a calculated one from the Alexandria database"}, "ground_state": {"method": "r²SCAN", "program": "our DFT code", "energy_above_hull_meV_per_atom": 26, "magnetic_order": "none"}, "notes_on_the_results": {"notes": ["VASP then ran HSE06 on two of the defect's structures and on the perfect cell, with the atoms held. Those are the states that were stable in r²SCAN or might become so, and the hybrid hasn't tested any other charge. The valence-band top is the perfect cell's highest level, moved by r²SCAN's step from its k-point to the true top, and the gap of 3.0 eV is HSE06's by our DFT code.", "As the Fermi level rises through the gap, the defect's charge goes from 0 to −1. (0/−1) isn't settled: at a charge of 0, the study in r²SCAN, with self-interaction taken out, traps its hole, and the hybrid binds it less than that study does, and by under 0.6 eV if at all, on a structure from that study. It isn't known whether the defect can turn positive.", "Counting from the valence-band top, the study from r²SCAN's energies, in the same gap, has (0/−1) at 0.57 eV. That study's energy at a charge of 0 isn't plain r²SCAN's, whose self-interaction tends to spread a carrier. The trapped hole's energy is taken from its orbital, as calculated in the same structure without that carrier.", "At a charge of −1, it has 3 S at 2.41 Å and 1 Se at 2.56 Å, where Mg had 3 S at 2.44 Å and 1 Se at 2.58 Å.", "With self-interaction taken out, the study in r²SCAN traps a hole 0.57 eV from the valence-band top, at a charge of 0. Methods can differ by half an eV or more on such a carrier, even on one structure.", "These further numbers aren't settled. A state at a charge of 0 isn't counted, since a carrier is bound less than in r²SCAN with its self-interaction taken out. If it is counted, then by HSE06's own states, at 0 and −1, (0/−1) lies 0.15 eV above the valence-band top.", "No starting structure put a second hole into the first one's distortion, so a state with two may lie lower than any here, which would deepen its level or add one.", "HSE06 often makes so wide a gap too narrow, by a few tenths of an eV or, in the widest, by over 2 eV, so levels may lie further from one edge or both than is given, and one just inside the true gap may be missed."]}, "run_times": {"this_property": ["Our DFT code, r²SCAN single point (4 atoms, 108 k-points): 4 s on 4 vCPUs (AMD EPYC).", "Our DFT code, HSE06 single point (4 atoms, 108 k-points): 11 s on 16 vCPUs (AMD EPYC).", "Our DFT code, r²SCAN single point with band energies (4 atoms, 196 k-points, bands at 4 k-points): 5 s on 4 vCPUs (AMD EPYC).", "Our DFT code, r²SCAN DFPT Γ-point phonons, permittivity and Born charges with their ground state (4 atoms, 196 k-points, further k-points of its own for the field's response): 27 s on 4 vCPUs (AMD EPYC).", "pydefect, finite-size charge corrections, 15 runs: 1 to 4 s each on 4 vCPUs (AMD EPYC), summing to 37 s.", "Its runs, timed or not, include those on the perfect crystal, and the semilocal search for the defect's structures."]}}